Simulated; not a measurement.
{"step": "BOC(CF3)(CHC(CF3)(O))* → hfac* + B*", "abbreviations": {"hfac": "hexafluoroacetylacetonate, C5HO2F6"}, "face": "Ir(100)", "about": "Part of a network of reactions for the thermal atomic layer deposition of Ir on itself. The slab was cut from the crystal at rev-vdW-DF2's lattice (a = 3.859 Å), and is 7.7 Å thick, with its lowest 60% of atoms held. In rev-vdW-DF2 its surface energy is 22% above that of the lowest face that was tried, (111). In rev-vdW-DF2's tests of this slab with Cl, CO and an adatom, a finer k-mesh than the energies' moved an energy of adsorption by up to 0.009 eV (0.5%), a wider cell (where the site was the same) by 0.02 eV (0.9%), and more held layers by 0.06 eV (3.3%), where the percentages are of those energies' mean size. This face is as it was cut. A real clean Ir(100) takes on a denser, nearly hexagonal top layer, which many adsorbates undo, and which wasn't calculated.", "method": "Plane-wave PAW DFT in our DFT code. rev-vdW-DF2 made the structures and vibrations, from starts that learned potentials proposed, and r²SCAN+rVV10, optB88-vdW and RPBE are single points on those structures. optB88-vdW is close kin to rev-vdW-DF2, so their agreement shows little, and RPBE has no dispersion, so it binds large fragments too weakly. A star marks what is adsorbed. Each fragment is alone in its cell on a clean face, where a film that grows is crowded and rough. Energies are electronic, with no zero-point energy unless they say so. The slab is Ir125, with its lowest 75 atoms held, in a cell of 1.86 nm² by 27.5 Å, with a dipole correction. Its k-mesh is 2×2 shifted for structures and 3×3 shifted for energies, which are extrapolated from a Gaussian smearing of 0.2 eV. Each energy had a search for lower electronic states. rev-vdW-DF2's also tested for a magnet, and the other methods have spin only where it found one. Wavenumbers are with the slab held still, so by the reduced mass the stretch of a bond to one of its atoms is too low, by up to about half where that atom is much the lighter. Reactants and products are each at their lowest found, and apart, from runs that aren't among those timed here. Atoms count as bonded within 1.22 times the sum of their covalent radii plus 0.1 Å, and hollows of different stacking aren't told apart.", "search": "The learned potential PET-MAD began 18 scans and 40 guesses with the bonds half made, and refined the lowest, which it also tried at 24 other places. Another learned potential climbed from 32 copies of the lowest tops. DFT tried 4 of the lowest paths, and a lower one may exist. Moves between sites and conformers are taken to be faster than the step. One calculator jumped between all these structures, which is the likely cause of any warning on its trajectory's energy.", "known_errors": ["Against 15 barriers of small molecules on Ru, Rh, Ir and NiAl, derived from measurements (three are those of functionals that match molecular beams, one of them RPBE), the mean absolute error was 0.41 eV (46% of the mean size) in rev-vdW-DF2, 0.50 (55%) in r²SCAN+rVV10, 0.35 (39%) in optB88-vdW and 0.16 (18%) in RPBE. On average rev-vdW-DF2 put the 7 from the gas 0.56 eV (77%) too low, the 5 splittings on the surface 0.29 eV (31%) too low and the 3 recombinations 0.28 eV (22%) too high. In rev-vdW-DF2, 29 differences between them of over 0.2 eV (0.87 on average) were 58% off, and 86% had the right sign. So rev-vdW-DF2 missed our pass mark (0.2 eV and 25%, with differences under 50% off and 85% right in sign). RPBE met it. Trends between faces are barely tested. No measured case had a halogen, a precursor or a large ligand, or was on Mo or a silicide.", "A random 162 steps were searched again on PET-MAD alone, about three times as hard and from another seed. In rev-vdW-DF2 its top was over 0.1 eV lower (about 14% of a typical barrier) in 24, and that much higher in 11. Only 10 of the lower ones were converged saddles that lead to the products, and those were at most 0.5 eV lower.", "As a test of the program alone, VASP made r²SCAN+rVV10 single points on the same structures for 1099 steps of smaller fragments without spin. Its barriers differed from our DFT code's by a mean 0.004 eV (0.6% of their mean size), and by at most 0.03."], "outcome": "The top is a saddle that was converged on DFT's forces, with a negative curvature along its mode. DFT relaxations from its two sides gave the structures before and after it. Those could stop at 0.05 eV/Å, so either may be a shelf and no true minimum.", "top_above_the_reactants_eV": {"rev-vdW-DF2": 1.07, "r²SCAN+rVV10": 1.09, "optB88-vdW": 1.12, "RPBE": 1.06, "range": "0.06 eV, 6% of their mean size (0.05 eV without RPBE)"}, "reaction_energy_eV": {"rev-vdW-DF2": -0.03, "r²SCAN+rVV10": -0.13, "optB88-vdW": -0.01, "RPBE": -0.06, "range": "0.12 eV, of values near zero (0.12 eV without RPBE)", "signs": "too near zero to tell"}, "rates": {"about": "By transition-state theory, at kT/h over the highest in free energy of the top and the two sides, with no tunnelling, diffusion or count of equivalent paths. Where two fragments meet, a constant is per site, and is to be multiplied by both coverages. The adsorbate's atoms vibrate harmonically on a rigid slab, with imaginary modes and those under 50 cm⁻¹ raised to that, which understates the entropy of what is loosely bound.", "°C": [200, 300, 400], "forward": {"rev-vdW-DF2_zero_point_change_to_the_top_eV": -0.02, "rev-vdW-DF2_prefactor_over_the_top_at_300_°C_per_s": "5.2e+12", "log10_rate_constant_per_s": {"rev-vdW-DF2": [1.4, 3.4, 4.8], "r²SCAN+rVV10": [1.3, 3.3, 4.7], "optB88-vdW": [1.0, 3.0, 4.5], "RPBE": [1.6, 3.5, 4.9], "range": [0.6, 0.5, 0.4], "range_without_RPBE": [0.4, 0.4, 0.3]}}, "backward": {"rev-vdW-DF2_zero_point_change_to_the_top_eV": -0.02, "rev-vdW-DF2_prefactor_over_the_top_at_300_°C_per_s": "6.0e+12", "log10_rate_constant_per_s": {"rev-vdW-DF2": [1.1, 3.2, 4.6], "r²SCAN+rVV10": [0.0, 2.2, 3.8], "optB88-vdW": [0.9, 3.0, 4.5], "RPBE": [0.9, 3.0, 4.5], "range": [1.1, 1.0, 0.8], "range_without_RPBE": [1.1, 1.0, 0.8]}}}, "in_rev-vdW-DF2": {"apart": {"BOC(CF3)(CHC(CF3)(O))*": "B to 4 Ir; C to 1 Ir (×2); C to 2 Ir; O to 1 Ir", "B*": "B to 5 Ir", "hfac*": "O to 1 Ir (×2); C to 1 Ir (×2); C to 2 Ir"}, "along_the_path": {"before": {"eV_against_the_top_on_the_structures_mesh": -1.0, "parting_B1–O2_Å": 1.41, "bonded": "B to 4 Ir; C to 1 Ir (×3); O to 1 Ir"}, "top": {"eV_against_the_top_on_the_structures_mesh": 0.0, "parting_B1–O2_Å": 2.02, "bonded": "B to 5 Ir; O to 1 Ir (×2); C to 1 Ir (×3)"}, "after": {"eV_against_the_top_on_the_structures_mesh": -0.3, "parting_B1–O2_Å": 2.61, "bonded": "B to 5 Ir; O to 1 Ir (×2); C to 1 Ir (×2); C to 2 Ir"}}, "at_the_top": {"bonds_to_the_slab_Å": {"B1–Ir(s)": [2.06, 2.09, 2.11, 2.12, 2.52], "O2–Ir(s)": [2.16], "C3–Ir(s)": [2.12], "C4–Ir(s)": [2.28], "C6–Ir(s)": [2.18], "O7–Ir(s)": [2.01]}, "own_bonds_Å": {"O2–C3": 1.38, "C3–C4": 1.48, "C4–C6": 1.46, "C6–O7": 1.35, "C6–C8": 1.54, "C8–F9": 1.35, "C8–F10": 1.35, "C8–F11": 1.35, "C3–C12": 1.55, "C12–F13": 1.34, "C12–F14": 1.35, "C12–F15": 1.36}, "bader_charge_e": -0.63, "bader_charges_e": {"B1": 0.41, "O2": -0.93, "C3": 0.49, "C4": -0.11, "C6": 0.57, "O7": -0.94, "C8": 1.77, "F9": -0.64, "F10": -0.63, "F11": -0.61, "C12": 1.77, "F13": -0.63, "F14": -0.64, "F15": -0.61}, "work_function_eV": {"clean": 5.81, "with_it": 6.01}, "d_band_centre_of_the_bonded_atoms_when_clean_eV": -2.15, "largest_move_of_a_slab_atom_Å": 0.19, "wavenumbers_cm-1": "272i 47 56 60 64 70 82 124 166 198 217 229 266 299 323 375 387 411 452 470 505 516 548 566 567 599 610 662 692 747 772 789 910 964 1001 1070 1088 1101 1115 1152 1176 1195 1232 1367 3079", "structure_Å": "B1 0.00 0.00 0.67; O2 1.32 -0.52 2.12; C3 1.64 0.83 2.14; C4 3.03 1.31 2.09; H5 3.15 2.30 2.54; C6 4.24 0.49 2.10; O7 4.19 -0.85 2.01; C8 5.30 0.94 3.12; F9 5.44 2.29 3.18; F10 6.52 0.41 2.86; F11 4.93 0.52 4.35; C12 0.84 1.52 3.27; F13 -0.47 1.23 3.23; F14 0.98 2.87 3.23; F15 1.32 1.10 4.46; Ir(s) 0.03 0.05 -1.85; Ir(s) -1.41 -1.37 0.06; Ir(s) -1.39 1.45 0.05; Ir(s) 1.44 -1.42 0.15; Ir(s) 1.39 1.52 0.15; Ir(s) 4.19 1.43 0.13; Ir(s) 4.15 -1.35 0.07"}}, "notes": ["Whatever has over nine atoms other than H is in a wider cell than the rest. Each energy is taken against its own cell's clean slab."], "run_times": ["a search for a fragment's poses with the learned potential PET-MAD (140 atoms): 1,342 s on 16 vCPUs (AMD EPYC).", "a search for a step's saddles with the learned potential PET-MAD (140 atoms): 2,011 s on 16 vCPUs (AMD EPYC).", "rev-vdW-DF2 search for a saddle and its ends in our DFT code, with the learned potential PET-MAD choosing the steps, 2 runs (140 atoms): 978 to 3,532 s each on 16 vCPUs (AMD EPYC, Intel Xeon).", "rev-vdW-DF2 relaxation of a slab in our DFT code (125 atoms): 186 s on 16 vCPUs (Intel Xeon).", "a run of our DFT code that needed more memory, 2 runs (125 to 140 atoms): 251 to 365 s each on 16 vCPUs (AMD EPYC, Intel Xeon).", "rev-vdW-DF2 single point on a slab in our DFT code, with a search for lower electronic states, 2 runs (125 to 140 atoms): 437 to 1,316 s each on 32 vCPUs (AMD EPYC, Intel Xeon).", "r²SCAN+rVV10 single point on a slab in our DFT code, with a search for lower electronic states, 2 runs (125 to 140 atoms): 524 to 668 s each on 16 vCPUs (AMD EPYC).", "optB88-vdW single point on a slab in our DFT code, with a search for lower electronic states, 2 runs (125 to 140 atoms): 178 to 318 s each on 16 vCPUs (AMD EPYC).", "RPBE single point on a slab in our DFT code, with a search for lower electronic states, 2 runs (125 to 140 atoms): 148 to 165 s each on 16 vCPUs (AMD EPYC).", "rev-vdW-DF2 single point on a slab in our DFT code, with a search for lower electronic states (125 atoms): 92 s on 16 vCPUs (AMD EPYC).", "searches for saddles and their ends with a learned potential, and not DFT (140 atoms): 34 s on one shared H100.", "rev-vdW-DF2 force constants of an adsorbate by finite differences in our DFT code, 3 runs (140 atoms): 1,362 to 1,633 s each on 16 vCPUs (AMD EPYC)."]}